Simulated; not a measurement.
{"series": "Permittivity and gap: perovskite SrTiO₃ with n times 1 Ba for Sr and 1 Zr for Ti, with its cations in a quasi-random order, stress-free", "what_changes": "the share", "about": "These values are gathered from the members' own records, and the series may have further members that aren't given here. A pair of members is compared in the methods that have both. The methods disagree on it if two put it in opposite orders, each by more than any stated margin, and it's otherwise too close to tell if one is within that margin. Signs are counted likewise. A percentage is null where the mean size is within the margin. Agreement between methods doesn't show that they're right.", "quantities": [{"quantity": "1000 over the mean static permittivity", "methods_and_checks": [{"for": ["n = 0"], "about": "DFT in VASP at 0 K, in small ordered cells, from structures that the learned potential PET-MAD proposed. Each functional has its own relaxations. A ferroelectric cell's permittivity is that of one frozen domain. So a dopant or strain that makes it more polar can lower it here, and yet raise it at room temperature, by bringing the Curie point nearer. No such permittivity has a check against measurements. Of the checks against measurements that bear on such cells, r²SCAN+rVV10 passed 2 and missed 2, as the members' records say. Undoped SrTiO₃ is slightly ferroelectric here in r²SCAN+rVV10 and PBEsol, but not in the LDA, so a change that undoes this can raise its permittivity. The real crystal isn't polar even when cold, because of its ions' quantum motion, which is left out here."}, {"for": ["n = 1 in 8 formula units, Sr₇BaTi₇ZrO₂₄", "n = 2 in 8 formula units, Sr₆Ba₂Ti₆Zr₂O₂₄", "n = 4 in 8 formula units, Sr₄Ba₄Ti₄Zr₄O₂₄"], "about": "DFT in VASP at 0 K, in small ordered cells, from structures that the learned potential PET-MAD proposed. Each functional has its own relaxations. A ferroelectric cell's permittivity is that of one frozen domain. So a dopant or strain that makes it more polar can lower it here, and yet raise it at room temperature, by bringing the Curie point nearer. No such permittivity has a check against measurements. Of the checks against measurements that bear on such cells, r²SCAN+rVV10 passed 2 and missed 3, as the members' records say. It missed the check of changes with doping and alloying. A doped cell is one arrangement in one shape of cell, either of which can decide the sign of a change. Undoped SrTiO₃ is slightly ferroelectric here in r²SCAN+rVV10 and PBEsol, but not in the LDA, so a change that undoes this can raise its permittivity. The real crystal isn't polar even when cold, because of its ions' quantum motion, which is left out here."}, {"for": ["n = 6 in 8 formula units, Sr₂Ba₆Ti₂Zr₆O₂₄"], "about": "DFT in VASP at 0 K, in small ordered cells, from structures that the learned potential PET-MAD proposed. Each functional has its own relaxations. A ferroelectric cell's permittivity is that of one frozen domain. So a dopant or strain that makes it more polar can lower it here, and yet raise it at room temperature, by bringing the Curie point nearer. No such permittivity has a check against measurements. Of the checks against measurements that bear on such cells, r²SCAN+rVV10 passed 2 and missed 1, as the members' records say. It missed the check of changes with doping and alloying. A doped cell is one arrangement in one shape of cell, either of which can decide the sign of a change. Undoped SrTiO₃ is slightly ferroelectric here in r²SCAN+rVV10 and PBEsol, but not in the LDA, so a change that undoes this can raise its permittivity. The real crystal isn't polar even when cold, because of its ions' quantum motion, which is left out here."}], "members": [{"member": "n = 0", "note": "By formal charges, its ions' shifts give a polarisation in µC/cm² of 8.6 in r²SCAN+rVV10, 13.5 in PBEsol and 0 in the LDA. Its own record lists a doubt.", "r²SCAN+rVV10": 1.5, "PBEsol": 3.1, "LDA": 1.5}, {"member": "n = 1 in 8 formula units, Sr₇BaTi₇ZrO₂₄", "note": "By formal charges, its ions' shifts give a polarisation in µC/cm² of 16.7 in r²SCAN+rVV10, 18.7 in PBEsol and 14.9 in the LDA. Its own record lists a doubt.", "r²SCAN+rVV10": 11.1, "PBEsol": 12.0, "LDA": 9.6}, {"member": "n = 2 in 8 formula units, Sr₆Ba₂Ti₆Zr₂O₂₄", "note": "As the cell repeats, its added Ba and Zr atoms form endless rows of sites under 4 Å apart. By formal charges, its ions' shifts give a polarisation in µC/cm² of 18.7 in r²SCAN+rVV10, 20.3 in PBEsol and 16.7 in the LDA. Its own record lists a doubt.", "r²SCAN+rVV10": 14.8, "PBEsol": 14.8, "LDA": 12.0}, {"member": "n = 4 in 8 formula units, Sr₄Ba₄Ti₄Zr₄O₂₄", "note": "As the cell repeats, its added Ba and Zr atoms form an endless network of sites under 4 Å apart. By formal charges, its ions' shifts give a polarisation in µC/cm² of 13 in r²SCAN+rVV10, 14.4 in PBEsol and 12.5 in the LDA. Its own record lists a doubt.", "r²SCAN+rVV10": 16.4, "PBEsol": 14.6, "LDA": 15.7}, {"member": "n = 6 in 8 formula units, Sr₂Ba₆Ti₂Zr₆O₂₄", "note": "As the cell repeats, its remaining Sr and Ti atoms form endless rows of sites under 4 Å apart. By formal charges, its ions' shifts give a polarisation in µC/cm² of 8.2 in r²SCAN+rVV10, 8.6 in PBEsol and 7.8 in the LDA. Its own record lists a doubt.", "r²SCAN+rVV10": 15.2, "PBEsol": 13.0, "LDA": 16.9}], "agreement": {"margin": 0.4, "all methods": {"on_each_member's_sign": {"agree": 5, "disagree": 0}, "on_each_pair's_order": {"agree": 7, "disagree": 2, "too_close_to_tell": 1}}, "PBEsol against r²SCAN+rVV10": {"on_each_member's_sign": {"agree": 5, "disagree": 0}, "on_each_pair's_order": {"agree": 8, "disagree": 0, "too_close_to_tell": 2}, "mean_difference": -0.3, "mean_absolute_difference_as_percent_of_the_mean_size": 11.0, "mean_absolute_difference_in_changes_between_members_as_percent_of_their_mean_size": 30.4}, "LDA against r²SCAN+rVV10": {"on_each_member's_sign": {"agree": 5, "disagree": 0}, "on_each_pair's_order": {"agree": 8, "disagree": 1, "too_close_to_tell": 1}, "mean_difference": -0.66, "mean_absolute_difference_as_percent_of_the_mean_size": 11.4, "mean_absolute_difference_in_changes_between_members_as_percent_of_their_mean_size": 31.0}}}, {"quantity": "the permittivity between fields of ±1 MV/cm along the most polarisable axis", "methods_and_checks": [{"for": ["n = 0"], "about": "DFT in VASP at 0 K, in small ordered cells, from structures that the learned potential PET-MAD proposed. Each functional has its own relaxations. Of the checks against measurements that bear on such cells, r²SCAN+rVV10 passed none and missed 1, as the members' records say."}, {"for": ["n = 1 in 8 formula units, Sr₇BaTi₇ZrO₂₄", "n = 2 in 8 formula units, Sr₆Ba₂Ti₆Zr₂O₂₄", "n = 4 in 8 formula units, Sr₄Ba₄Ti₄Zr₄O₂₄"], "about": "DFT in VASP at 0 K, in small ordered cells, from structures that the learned potential PET-MAD proposed. Each functional has its own relaxations. Of the checks against measurements that bear on such cells, r²SCAN+rVV10 passed none and missed 1, as the members' records say. A doped cell is one arrangement in one shape of cell, either of which can decide the sign of a change."}, {"for": ["n = 6 in 8 formula units, Sr₂Ba₆Ti₂Zr₆O₂₄"], "about": "DFT in VASP at 0 K, in small ordered cells, from structures that the learned potential PET-MAD proposed. Each functional has its own relaxations. For such cells it has no check against measurements. A doped cell is one arrangement in one shape of cell, either of which can decide the sign of a change."}], "members": [{"member": "n = 0", "note": "The field switches it in r²SCAN+rVV10 and PBEsol. Its own record lists a doubt.", "r²SCAN+rVV10": 239.0, "PBEsol": 267.0, "LDA": 195.0}, {"member": "n = 1 in 8 formula units, Sr₇BaTi₇ZrO₂₄", "note": "The field switches it in every functional. Its own record lists a doubt.", "r²SCAN+rVV10": 229.0, "PBEsol": 240.0, "LDA": 210.0}, {"member": "n = 2 in 8 formula units, Sr₆Ba₂Ti₆Zr₂O₂₄", "note": "As the cell repeats, its added Ba and Zr atoms form endless rows of sites under 4 Å apart. The field switches it in every functional. Its own record lists a doubt.", "r²SCAN+rVV10": 163.0, "PBEsol": 171.0, "LDA": 152.0}, {"member": "n = 4 in 8 formula units, Sr₄Ba₄Ti₄Zr₄O₂₄", "note": "As the cell repeats, its added Ba and Zr atoms form an endless network of sites under 4 Å apart. The field switches it in the LDA. Its own record lists a doubt.", "r²SCAN+rVV10": 63.3, "PBEsol": 74.5, "LDA": 137.0}, {"member": "n = 6 in 8 formula units, Sr₂Ba₆Ti₂Zr₆O₂₄", "note": "As the cell repeats, its remaining Sr and Ti atoms form endless rows of sites under 4 Å apart. Its own record lists a doubt.", "r²SCAN+rVV10": 73.7, "PBEsol": 84.4, "LDA": 66.8}], "agreement": {"margin": 6.3, "all methods": {"on_each_member's_sign": {"agree": 5, "disagree": 0}, "on_each_pair's_order": {"agree": 8, "disagree": 2}}, "PBEsol against r²SCAN+rVV10": {"on_each_member's_sign": {"agree": 5, "disagree": 0}, "on_each_pair's_order": {"agree": 10, "disagree": 0}, "mean_difference": 13.8, "mean_absolute_difference_as_percent_of_the_mean_size": 9.0, "mean_absolute_difference_in_changes_between_members_as_percent_of_their_mean_size": 8.0}, "LDA against r²SCAN+rVV10": {"on_each_member's_sign": {"agree": 5, "disagree": 0}, "on_each_pair's_order": {"agree": 8, "disagree": 2}, "mean_difference": -1.44, "mean_absolute_difference_as_percent_of_the_mean_size": 20.1, "mean_absolute_difference_in_changes_between_members_as_percent_of_their_mean_size": 48.8}}}, {"quantity": "the gap, in eV", "methods_and_checks": [{"for": ["n = 0"], "about": "DFT in VASP at 0 K, in small ordered cells, from structures that the learned potential PET-MAD proposed. Each functional has its own relaxations, but for the hybrids and any G₀W₀, which are on the r²SCAN+rVV10 structures. Of the checks against measurements that bear on such cells, HSE06 passed 1 and missed none, as the members' records say."}, {"for": ["n = 1 in 8 formula units, Sr₇BaTi₇ZrO₂₄", "n = 2 in 8 formula units, Sr₆Ba₂Ti₆Zr₂O₂₄", "n = 4 in 8 formula units, Sr₄Ba₄Ti₄Zr₄O₂₄", "n = 6 in 8 formula units, Sr₂Ba₆Ti₂Zr₆O₂₄"], "about": "DFT in VASP at 0 K, in small ordered cells, from structures that the learned potential PET-MAD proposed. Each functional has its own relaxations, but for the hybrids and any G₀W₀, which are on the r²SCAN+rVV10 structures. Of the checks against measurements that bear on such cells, HSE06 passed 1 and missed none, as the members' records say. A doped cell is one arrangement in one shape of cell, either of which can decide the sign of a change."}], "members": [{"member": "n = 0", "note": "Its own record lists a doubt.", "r²SCAN+rVV10": 2.38, "PBEsol": 2.12, "LDA": 1.98, "HSE06": 3.49, "dielectric-dependent hybrid": 3.42}, {"member": "n = 1 in 8 formula units, Sr₇BaTi₇ZrO₂₄", "note": "Its own record lists a doubt.", "r²SCAN+rVV10": 2.65, "PBEsol": 2.3, "LDA": 2.18, "HSE06": 3.78, "dielectric-dependent hybrid": 3.81}, {"member": "n = 2 in 8 formula units, Sr₆Ba₂Ti₆Zr₂O₂₄", "note": "As the cell repeats, its added Ba and Zr atoms form endless rows of sites under 4 Å apart. Its own record lists a doubt.", "r²SCAN+rVV10": 2.78, "PBEsol": 2.41, "LDA": 2.27, "HSE06": 3.91, "dielectric-dependent hybrid": 4.03}, {"member": "n = 4 in 8 formula units, Sr₄Ba₄Ti₄Zr₄O₂₄", "note": "As the cell repeats, its added Ba and Zr atoms form an endless network of sites under 4 Å apart. Its own record lists a doubt.", "r²SCAN+rVV10": 3.04, "PBEsol": 2.65, "LDA": 2.59, "HSE06": 4.18, "dielectric-dependent hybrid": 4.38}, {"member": "n = 6 in 8 formula units, Sr₂Ba₆Ti₂Zr₆O₂₄", "note": "As the cell repeats, its remaining Sr and Ti atoms form endless rows of sites under 4 Å apart. Its own record lists a doubt.", "r²SCAN+rVV10": 3.25, "PBEsol": 2.8, "LDA": 2.82, "HSE06": 4.35, "dielectric-dependent hybrid": 4.6}], "agreement": {"margin": 0.02, "all methods": {"on_each_member's_sign": {"agree": 5, "disagree": 0}, "on_each_pair's_order": {"agree": 10, "disagree": 0}}, "PBEsol against r²SCAN+rVV10": {"on_each_member's_sign": {"agree": 5, "disagree": 0}, "on_each_pair's_order": {"agree": 10, "disagree": 0}, "mean_difference": -0.364, "mean_absolute_difference_as_percent_of_the_mean_size": 12.9, "mean_absolute_difference_in_changes_between_members_as_percent_of_their_mean_size": 19.7}, "LDA against r²SCAN+rVV10": {"on_each_member's_sign": {"agree": 5, "disagree": 0}, "on_each_pair's_order": {"agree": 10, "disagree": 0}, "mean_difference": -0.452, "mean_absolute_difference_as_percent_of_the_mean_size": 16.0, "mean_absolute_difference_in_changes_between_members_as_percent_of_their_mean_size": 12.2}, "HSE06 against r²SCAN+rVV10": {"on_each_member's_sign": {"agree": 5, "disagree": 0}, "on_each_pair's_order": {"agree": 10, "disagree": 0}, "mean_difference": 1.12, "mean_absolute_difference_as_percent_of_the_mean_size": 39.8, "mean_absolute_difference_in_changes_between_members_as_percent_of_their_mean_size": 4.7}, "dielectric-dependent hybrid against r²SCAN+rVV10": {"on_each_member's_sign": {"agree": 5, "disagree": 0}, "on_each_pair's_order": {"agree": 10, "disagree": 0}, "mean_difference": 1.23, "mean_absolute_difference_as_percent_of_the_mean_size": 43.5, "mean_absolute_difference_in_changes_between_members_as_percent_of_their_mean_size": 37.6}}}]}